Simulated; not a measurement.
{"formula": "CsSbSe2", "space_group": "P2_1/c", "property": "effective masses", "method": {"name": "r²SCAN+rVV10 without spin–orbit coupling or phonons, as the bare bands' conductivity masses, averaged over each edge's carriers at 300 K", "program": "The DFT code and BoltzTraP2 26.3.1", "known_error": "In our tests against HSE06 with spin–orbit coupling, r²SCAN's mean masses were 8% off for the electrons of 12 semiconductors and 13% off for the holes of nine, which were mostly too light."}, "notes": ["A carrier's mass is the harmonic mean over directions.", "The distance to the next band is the least at one k-point, among the states within 0.1 eV of the edge.", "Spin–orbit coupling on its heavy atoms can change the masses markedly.", "Coordinates of k are in the reciprocal axes of the conventional cell.", "The remaining notes are on the crystal's structure and ground state.", "A measured crystal that otherwise matches it is reported with a distortion to a lower symmetry, which the calculated one lacks.", "The gap in r²SCAN+rVV10 is typically 20 to 30% too narrow, by our tests."], "values": {"electron_mass_mₑ": 0.45, "electron_masses_by_direction_mₑ": {"at 2° from c": 0.21, "along b": 0.61, "at 2° from the normal to the bc plane": 4.6}, "electron_density_of_states_mass_mₑ": 0.87, "effective_density_of_conduction_states_at_300_K_per_cm3": 2e+19, "conduction_bottom_at": "zone-boundary point k = (0.5, 0, 0)", "distance_to_the_next_conduction_band_eV": 0.57, "hole_mass_mₑ": 1.3, "hole_masses_by_direction_mₑ": {"at 6° from the normal to the ab plane": 0.89, "along b": 1.2, "at 6° from a": 2.4}, "hole_density_of_states_mass_mₑ": 2.3, "effective_density_of_valence_states_at_300_K_per_cm3": 8.8e+19, "valence_top_at": "near k = (0.01, 0, 0.37)", "distance_to_the_next_valence_band_eV": 0.0}, "structure": {"cell": {"a": 7.571, "b": 10.191, "c": 7.477, "beta": 102.74}, "sites": [["Cs", "4e", 0.1655, 0.0614, 0.2881], ["Sb", "4e", 0.4096, 0.6692, 0.369], ["Se", "4e", 0.1724, 0.7476, 0.5453], ["Se", "4e", 0.3233, 0.07, 0.7964]], "relaxed_in": "r²SCAN+rVV10", "starting_structure": "a calculated one from the Materials Project"}, "ground_state": {"method": "r²SCAN+rVV10", "program": "dft", "energy_above_hull_meV_per_atom": 0, "magnetic_order": "none"}, "run_times": {"this_property": ["r²SCAN+rVV10 single point with band energies, 6 runs (16 atoms, 16 k-points): from 9 s (bands at 39 k-points) to 52 s (bands at 320 k-points) on 16 vCPUs (AMD EPYC), summing to 3.9 min.", "r²SCAN+rVV10 single point with band energies (16 atoms, 16 k-points, bands at 1 k-point): 18 s on 4 vCPUs (AMD EPYC).", "BoltzTraP2, band interpolation and Boltzmann transport (16 atoms, 6 bands, 778 irreducible k-points): 17 s on 4 vCPUs (AMD EPYC).", "Together these used 65 vCPU-minutes."]}}